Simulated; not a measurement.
{"formula": "Mg3Ir2ZnSi2", "space_group": "P3m1", "property": "relaxed structure and formation energy", "method": {"name": "r²SCAN", "program": "our DFT code", "known_error": "On alloys and other crystals with few anions or none in our tests, it missed measured formation enthalpies by 0.05 eV per atom and volumes by 1.5% on average. Its competing phases and elements may have used any of our builds. Put on one zero, their energies agreed within 0.13 meV per atom in nine of ten, but about one magnetic run in fifty ended in another state."}, "notes": ["A learned potential took the relaxation's first steps, and DFT finished it. No distortion of lower symmetry was looked for, except any that an order of spins or orbitals brings, so the crystal may be unstable against one.", "The values with spin–orbit coupling rest on a further run, with no atom moved. All the others leave it out. In our tests on six compounds, our DFT code and VASP differed by 0.01 eV per atom on average in the coupling's effect on the formation energy.", "The hull is built from a list of measured and predicted phases of these elements, in the same method. Most of those were relaxed by a learned potential and then loosely by DFT, which in a few left the potential's cell as it was.", "In our tests the cohesive energies of 22 transition metals missed by 0.4 eV per atom on average, and a compound carries its elements' errors in proportion.", "The states at the Fermi level are averaged over about 0.1 eV.", "A label such as Mg1 counts that element's sites, in the structure's order.", "The formation energy is relative to hcp Mg, fcc Ir, hcp Zn and diamond Si.", "Our list of phases has no other structure of this formula, so none was compared."], "structure": {"cell": {"a": 4.134, "c": 8.669}, "sites": [["Mg", "1a", 0, 0, 0], ["Mg", "1a", 0, 0, 0.345], ["Mg", "1b", "1/3", "2/3", 0.5187], ["Ir", "1a", 0, 0, 0.6827], ["Ir", "1b", "1/3", "2/3", 0.1752], ["Zn", "1b", "1/3", "2/3", 0.8492], ["Si", "1c", "2/3", "1/3", 0.1788], ["Si", "1c", "2/3", "1/3", 0.6897]], "relaxed_in": "r²SCAN", "before_relaxation": {"source": "a calculated one from the Open Quantum Materials Database", "space_group": "P3m1", "cell": {"a": 4.166, "c": 8.693}, "sites": [["Mg", "1a", 0, 0, 0], ["Mg", "1a", 0, 0, 0.3458], ["Mg", "1b", "1/3", "2/3", 0.5169], ["Ir", "1a", 0, 0, 0.6814], ["Ir", "1b", "1/3", "2/3", 0.1755], ["Zn", "1b", "1/3", "2/3", 0.8502], ["Si", "1c", "2/3", "1/3", 0.1797], ["Si", "1c", "2/3", "1/3", 0.6877]]}}, "values": {"formation_energy_eV_per_atom": -0.61, "energy_above_hull_meV_per_atom": 8, "cohesive_energy_eV_per_atom": 4.38, "band_gap_eV": 0.0, "states_at_fermi_level_per_eV_per_atom": 0.17, "unenhanced_sommerfeld_coefficient_mJ_per_K2_per_mol_of_atoms": 0.39, "density_g_per_cm3": 7.49, "volume_Å3_per_atom": 16.04, "magnetic_order": "none", "formation_energy_with_spin_orbit_eV_per_atom": -0.598, "band_gap_with_spin_orbit_eV": 0.0, "states_at_fermi_level_with_spin_orbit_per_eV_per_atom": 0.18, "dimensions_of_bonding": 3, "is_polar": true, "nearest_neighbours_Å": {"Ir–Si": 2.39, "Mg–Zn": 2.72, "Mg–Ir": 2.75, "Mg–Si": 2.79}, "neighbours": {"Mg1": "3 Zn at 2.72 Å, 4 Ir (1 at 2.75 and 3 at 2.83 Å), 3 Si at 2.85 Å and 1 Mg at 2.99 Å", "Mg2": "3 Si at 2.79 Å, 4 Ir (3 at 2.80 and 1 at 2.93 Å) and 4 Mg (3 at 2.82 and 1 at 2.99 Å)", "Mg3": "4 Ir (3 at 2.78 and 1 at 2.98 Å), 3 Si at 2.81 Å, 3 Mg at 2.82 Å and 1 Zn at 2.87 Å", "Ir1": "3 Si at 2.39 Å, 5 Mg (1 at 2.75, 3 at 2.78 and 1 at 2.93 Å) and 3 Zn at 2.79 Å", "Ir2": "3 Si at 2.39 Å, 7 Mg (3 at 2.80, 3 at 2.83 and 1 at 2.98 Å) and 1 Zn at 2.83 Å", "Zn": "4 Mg (3 at 2.72 and 1 at 2.87 Å), 3 Si at 2.76 Å and 4 Ir (3 at 2.79 and 1 at 2.83 Å)", "Si1": "3 Ir at 2.39 Å and 6 Mg (3 at 2.79 and 3 at 2.85 Å)", "Si2": "3 Ir at 2.39 Å, 3 Zn at 2.76 Å and 3 Mg at 2.81 Å"}, "lowest_mixture_of_other_formulas": [{"formula": "MgIrSi", "space_group": "Pnma", "share_of_atoms": 0.562, "formation_energy_eV_per_atom": -0.757, "structure_is_from": "OQMD"}, {"formula": "Mg2IrSi", "space_group": "P6_3/mmc", "share_of_atoms": 0.25, "formation_energy_eV_per_atom": -0.642, "structure_is_from": "OQMD"}, {"formula": "MgZn2", "space_group": "P6_3/mmc", "share_of_atoms": 0.188, "formation_energy_eV_per_atom": -0.165, "structure_is_from": "the Materials Project"}], "energy_above_that_mixture_meV_per_atom": 8}, "notes_on_the_results": {"notes": ["No lower state came from starting with parallel spins."]}, "run_times": {"relaxation_and_ground_state": ["The learned potential PET-MAD, first guess at the structure, which DFT may not use (8 atoms): 16 s on 4 vCPUs (AMD EPYC).", "Our DFT code, r²SCAN single point, 5 runs (8 atoms): from 8 s (300 k-points, light settings) to 18 s (882 k-points) on 4 vCPUs (AMD EPYC), summing to 64 s.", "Our DFT code, r²SCAN relaxation, 2 runs (8 atoms): 9 s (375 k-points, 6 steps) and 16 s (882 k-points, 5 steps) on 16 vCPUs (AMD EPYC).", "Our DFT code, r²SCAN single point with band energies (8 atoms, 450 k-points, bands at 212 k-points): 12 s on 16 vCPUs (AMD EPYC).", "Our DFT code, r²SCAN single point with density of states (8 atoms, 196 k-points, 1,568-point k-mesh for the density of states): 17 s on 4 vCPUs (AMD EPYC).", "Our DFT code, r²SCAN+SOC single point with density of states (8 atoms, 196 k-points, 1,568-point k-mesh for the density of states): 19 s on 16 vCPUs (AMD EPYC).", "Together these used 21 vCPU-minutes."]}}